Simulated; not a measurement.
{"material": "amorphous SiO₂/largely crystalline HfO₂ with an oxide layer of 50% Eu and 50% Rb", "family": "dipole layers between amorphous silica and largely crystalline hafnia", "design": {"dopant": "Eu", "codopant": "Rb", "share": 50}, "added_cations_1e14_per_cm2": {"Eu": 3.63, "Rb": 3.63}, "method": "Learned potentials made this structure. NEP89 quenched the two films, and PET-MAD relaxed them, and then, with every mass set to 25 u, melted the middle of the stack at 5000 K, held it at 3200 K for 4.5 ps, cooled it to 1400 K in 9 ps and then to 100 K, and relaxed it. r²SCAN in VASP at 420 eV (PAW, Γ point, dipole correction) then relaxed it for up to 12 steps, towards 0.12 eV/Å. Atoms tagged 0 stayed where the potentials put them, and those tagged 2 moved as one body. A threshold shift is the vacuum step of a blank, which is the same stack with a layer of HfO₂, less this stack's. The learned potential is poor for open 4f shells, so it melted Y in place of Eu, and only the DFT relaxation tells the two apart. There Eu is trivalent, with its 4f electrons held in the core, so their levels are left out of the gap. Our DFT code has no PAW file of Eu, Gd or Yb with 4f in the core, so VASP calculated these cells. The undoped ones are our DFT code's.", "check_against_measurements": "This method missed its check: for six elements, differences between mean shifts were 0.32 V off, where 0.25 was allowed and predicting no change gives 0.44. That supports a large change's direction, and not its size. The other quantities are unchecked. No measured shift was compared for Eu. No measured shift was compared for Rb.", "limits": "There is no silicon channel, gate metal or fixed charge, and the layer was put at the interface by hand. The potentials have no explicit long-range electrostatics. PET-MAD's energies favour large dipoles more than r²SCAN's do, so it probably exaggerates differences between layers. The slab's free faces can set its gap. The melt's height is fixed by an assumed volume for each oxide, which the added thickness mostly repeats.", "note": "This is one small glass. Its step scatters from glass to glass by 0.6 to 1.2 V, depending on the layer, so only the mean of many is a prediction. A state's shares are of its weight inside VASP's PAW spheres, and another division would give other shares.", "zero_of_the_shifts": "The blank only adds HfO₂ to HfO₂, which should shift nothing, yet its vacuum step lies 0.26 ± 0.05 V from that of the stack with no layer, for an unknown cause. So the zero of these shifts is unsure by about that much, and those from the blank were mostly more negative than the measured ones.", "threshold_shift_of_all_cells_V": {"mean": -1.35, "standard_error": 0.097, "cells": 124, "mean_from_the_stack_with_no_layer": -1.085}, "r2SCAN": {"vacuum_step_hafnia_less_silica_eV": 0.083, "slab_gap_eV": 3.611, "highest_filled_state_shares": {"O": 0.91, "Si": 0.0, "Hf": 0.08, "Eu": 0.01, "Rb": 0.0}, "lowest_empty_state_shares": {"O": 0.47, "Si": 0.17, "Hf": 0.04, "Eu": 0.26, "Rb": 0.07}, "threshold_shift_V": -1.472, "largest_force_left_eV_per_angstrom": 0.119, "dopants": {"Eu": {"effective_coordination_number": 4.89, "oxygen_bond_angstrom": 2.257, "share_of_its_oxygens_on_Si": 0.06, "share_of_its_oxygens_on_Hf": 0.94}, "Rb": {"effective_coordination_number": 6.53, "oxygen_bond_angstrom": 2.984, "share_of_its_oxygens_on_Si": 0.56, "share_of_its_oxygens_on_Hf": 0.44}}, "Si_O_Si_bridges": 47, "oxygens_on_one_Si": 2, "O_O_bonds": 0}, "structure_from_the_learned_potentials": {"cell_angstrom": [10.5, 10.5, 29.0], "elements": "O O O Si O O Si Si O O O O O O Si O O Si Si O O O Si O O Si Si Si Si O O O Si Si O O O O O O O O O Si O Si O O O O O O Si Si Si O Si O Si O Si O O Si O Si Si O O O O O O O Hf O O O Hf O O O Hf O O O O Hf Hf Hf O Hf Hf Hf O Hf Hf O Hf O Hf Hf O O O Hf Hf O O O O O Hf O O O Hf O O O Hf Hf O Hf O Hf Hf O O O O O O O O O Hf O O O O O O O O O Eu O Rb Eu Eu O O O O Rb Rb Rb Eu O", "tags": "0010101110110011100001100000111101010111100011001100110001111111000011002121222112111212221121211121112122122111121222122221211111122211222212121111111111111111", "positions_angstrom": [[1.993, 1.491, 8.668], [4.124, 2.274, 7.272], [1.973, 9.015, 12.119], [9.264, 4.665, 5.747], [8.721, 9.153, 10.068], [5.684, 2.677, 5.24], [4.855, 10.041, 9.334], [3.755, 3.906, 10.997], [8.016, 1.125, 9.899], [8.797, 4.752, 7.302], [7.282, 8.172, 12.43], [0.961, 5.728, 9.49], [2.145, 7.383, 7.732], [10.11, 0.345, 8.424], [6.483, 5.183, 10.537], [9.872, 8.701, 12.241], [3.42, 3.664, 9.452], [0.971, 0.713, 7.661], [4.201, 2.12, 5.666], [4.209, 0.537, 5.304], [8.827, 8.846, 5.757], [3.594, 2.524, 11.822], [8.619, 10.396, 9.02], [0.707, 1.694, 6.378], [6.186, 9.282, 5.736], [2.077, 8.446, 6.499], [9.853, 7.606, 6.067], [4.667, 9.713, 6.124], [4.636, 1.327, 11.423], [5.766, 6.341, 13.59], [8.945, 3.468, 9.466], [6.704, 4.72, 8.994], [0.854, 7.152, 8.696], [9.021, 3.836, 11.033], [7.365, 2.613, 7.371], [2.624, 4.924, 11.522], [4.688, 10.034, 7.713], [3.529, 9.231, 10.006], [0.815, 6.614, 11.993], [0.763, 8.238, 9.92], [3.997, 0.103, 12.29], [10.065, 7.369, 7.693], [2.804, 2.816, 5.093], [7.881, 3.848, 8.289], [4.501, 1.118, 9.828], [7.661, 1.334, 11.462], [1.689, 9.894, 7.104], [1.978, 3.761, 7.37], [5.29, 4.301, 11.17], [6.026, 6.686, 10.801], [3.549, 8.567, 5.824], [7.71, 10.076, 7.76], [3.539, 9.178, 11.614], [1.136, 5.35, 11.061], [2.926, 2.761, 8.239], [8.186, 3.61, 5.074], [1.425, 3.113, 5.984], [6.104, 9.63, 10.185], [8.377, 9.076, 11.658], [8.153, 0.056, 12.305], [5.883, 7.285, 12.324], [8.673, 2.536, 11.941], [6.146, 1.687, 11.875], [0.715, 8.154, 11.541], [9.304, 6.249, 5.331], [7.235, 2.443, 5.749], [7.643, 9.903, 6.15], [7.726, 0.898, 5.458], [0.063, 4.177, 11.42], [7.914, 4.976, 11.321], [0.268, 4.088, 5.414], [0.856, 7.983, 5.515], [8.348, 4.847, 23.873], [9.485, 8.41, 20.305], [1.804, 3.094, 23.497], [9.115, 2.804, 17.959], [8.346, 1.348, 23.869], [0.332, 10.096, 22.112], [9.719, 8.345, 22.398], [10.02, 4.974, 15.977], [6.471, 2.966, 18.034], [0.33, 3.097, 22.11], [5.395, 1.177, 18.464], [9.643, 6.771, 18.31], [6.647, 10.143, 18.062], [3.055, 10.102, 21.914], [4.286, 8.332, 20.254], [1.805, 10.095, 23.5], [1.805, 6.594, 23.493], [7.055, 6.595, 23.501], [6.954, 4.762, 19.926], [5.569, 4.933, 18.484], [4.471, 8.347, 22.396], [2.972, 9.916, 19.804], [3.099, 8.347, 23.866], [8.003, 10.085, 19.742], [8.22, 6.53, 19.756], [4.139, 9.889, 18.226], [7.052, 3.094, 23.498], [9.35, 10.03, 18.146], [8.142, 3.09, 19.741], [0.785, 5.828, 17.231], [0.656, 1.346, 23.926], [7.006, 8.368, 19.876], [3.099, 4.844, 23.864], [9.718, 1.345, 22.398], [0.025, 1.332, 18.162], [5.908, 8.349, 23.926], [5.581, 3.094, 22.108], [1.74, 8.202, 19.888], [2.375, 5.227, 16.149], [1.396, 10.352, 18.625], [5.778, 3.058, 15.942], [3.057, 6.597, 21.91], [4.228, 6.596, 18.198], [5.583, 6.597, 22.111], [4.466, 1.344, 22.398], [0.658, 4.848, 23.923], [1.539, 2.579, 18.246], [8.306, 10.096, 21.915], [7.054, 10.095, 23.498], [9.717, 4.846, 22.398], [8.349, 8.345, 23.871], [5.583, 8.28, 18.187], [0.658, 8.343, 23.924], [3.036, 6.629, 19.813], [0.177, 8.556, 18.628], [4.697, 1.436, 16.518], [4.239, 4.956, 20.274], [9.587, 1.4, 20.165], [9.395, 4.772, 20.294], [8.305, 6.595, 21.915], [0.333, 6.595, 22.104], [5.907, 4.845, 23.923], [5.298, 8.015, 16.216], [4.22, 3.691, 14.899], [4.47, 4.845, 22.394], [5.905, 1.345, 23.924], [3.052, 3.091, 21.911], [3.098, 1.347, 23.874], [6.926, 1.345, 19.969], [8.303, 3.099, 21.914], [6.846, 6.594, 18.218], [5.585, 10.096, 22.105], [4.46, 8.098, 12.348], [1.694, 5.355, 19.052], [2.639, 3.059, 16.322], [4.019, 3.584, 17.956], [0.943, 1.253, 11.399], [4.434, 6.051, 15.408], [2.74, 3.373, 19.73], [3.993, 1.304, 20.069], [7.355, 2.459, 14.997], [5.982, 5.015, 16.422], [1.126, 7.761, 17.009], [8.007, 6.861, 15.545], [6.252, 10.207, 14.678], [2.658, 9.73, 15.899], [9.254, 3.033, 15.808], [0.388, 1.655, 16.116]]}, "structure_after_r2SCAN": {"cell_angstrom": [10.5, 10.5, 29.0], "elements": "O O O Si O O Si Si O O O O O O Si O O Si Si O O O Si O O Si Si Si Si O O O Si Si O O O O O O O O O Si O Si O O O O O O Si Si Si O Si O Si O Si O O Si O Si Si O O O O O O O Hf O O O Hf O O O Hf O O O O Hf Hf Hf O Hf Hf Hf O Hf Hf O Hf O Hf Hf O O O Hf Hf O O O O O Hf O O O Hf O O O Hf Hf O Hf O Hf Hf O O O O O O O O O Hf O O O O O O O O O Eu O Rb Eu Eu O O O O Rb Rb Rb Eu O", "tags": "0010101110110011100001100000111101010111100011001100110001111111000011002121222112111212221121211121112122122111121222122221211111122211222212121111111111111111", "positions_angstrom": [[1.993, 1.491, 8.668], [4.124, 2.274, 7.272], [2.232, 8.737, 12.16], [9.264, 4.665, 5.747], [8.85, 9.146, 10.042], [5.684, 2.677, 5.24], [4.93, 10.036, 9.331], [3.757, 3.937, 10.99], [8.053, 1.123, 9.899], [8.797, 4.752, 7.302], [7.619, 8.043, 12.354], [0.922, 5.718, 9.472], [2.145, 7.383, 7.732], [10.11, 0.345, 8.424], [6.51, 5.201, 10.518], [10.125, 8.913, 12.22], [3.42, 3.654, 9.45], [0.971, 0.713, 7.661], [4.201, 2.12, 5.666], [4.209, 0.537, 5.304], [8.827, 8.846, 5.757], [3.611, 2.551, 11.815], [8.622, 10.393, 9.022], [0.707, 1.694, 6.378], [6.186, 9.282, 5.736], [2.077, 8.446, 6.499], [9.853, 7.606, 6.067], [4.667, 9.713, 6.124], [4.648, 1.34, 11.439], [6.101, 6.172, 13.386], [8.968, 3.447, 9.426], [6.694, 4.695, 8.98], [0.854, 7.152, 8.696], [9.042, 3.789, 10.998], [7.365, 2.613, 7.371], [2.615, 4.963, 11.484], [4.688, 10.034, 7.713], [3.717, 9.12, 10.051], [0.675, 6.57, 11.972], [0.882, 8.228, 9.93], [3.999, 0.108, 12.277], [10.065, 7.369, 7.693], [2.804, 2.816, 5.093], [7.881, 3.848, 8.289], [4.496, 1.079, 9.844], [7.679, 1.312, 11.466], [1.689, 9.894, 7.104], [1.978, 3.761, 7.37], [5.275, 4.379, 11.143], [6.145, 6.742, 10.705], [3.549, 8.567, 5.824], [7.71, 10.076, 7.76], [3.752, 9.103, 11.666], [1.105, 5.325, 11.044], [2.926, 2.761, 8.239], [8.186, 3.61, 5.074], [1.425, 3.113, 5.984], [6.253, 9.676, 10.084], [8.588, 9.096, 11.639], [8.184, 0.026, 12.281], [6.162, 7.274, 12.268], [8.703, 2.507, 11.903], [6.168, 1.707, 11.824], [0.868, 8.119, 11.554], [9.304, 6.249, 5.331], [7.235, 2.443, 5.749], [7.643, 9.903, 6.15], [7.726, 0.898, 5.458], [0.091, 4.106, 11.384], [7.947, 4.943, 11.271], [0.268, 4.088, 5.414], [0.856, 7.983, 5.515], [9.407, 4.415, 23.577], [10.551, 8.019, 20.019], [2.863, 2.663, 23.201], [10.035, 2.316, 17.699], [9.404, 0.916, 23.573], [1.391, 9.664, 21.816], [10.778, 7.913, 22.102], [10.894, 4.643, 15.731], [7.417, 2.532, 17.842], [1.389, 2.665, 21.814], [6.426, 0.717, 18.251], [10.63, 6.402, 18.04], [7.681, 9.692, 17.859], [4.114, 9.67, 21.618], [5.32, 7.886, 19.966], [2.863, 9.664, 23.204], [2.864, 6.162, 23.197], [8.114, 6.163, 23.205], [7.981, 4.312, 19.689], [6.586, 4.477, 18.251], [5.529, 7.915, 22.1], [3.986, 9.493, 19.536], [4.158, 7.916, 23.57], [9.058, 9.648, 19.492], [9.246, 6.077, 19.496], [5.171, 9.45, 17.996], [8.11, 2.663, 23.202], [10.356, 9.59, 17.836], [9.131, 2.648, 19.498], [1.699, 5.432, 16.989], [1.714, 0.914, 23.63], [8.066, 7.926, 19.637], [4.158, 4.413, 23.568], [10.777, 0.914, 22.102], [0.981, 0.89, 17.873], [6.966, 7.917, 23.63], [6.639, 2.662, 21.812], [2.79, 7.791, 19.569], [3.189, 4.748, 15.858], [2.398, 9.989, 18.402], [6.658, 2.634, 15.721], [4.116, 6.165, 21.614], [5.221, 6.156, 17.89], [6.642, 6.165, 21.815], [5.525, 0.913, 22.102], [1.716, 4.416, 23.627], [2.374, 2.258, 17.927], [9.365, 9.664, 21.619], [8.113, 9.664, 23.202], [10.775, 4.414, 22.102], [9.408, 7.914, 23.575], [6.607, 7.842, 18.03], [1.716, 7.911, 23.628], [4.057, 6.213, 19.529], [1.214, 8.16, 18.347], [5.726, 0.956, 16.324], [5.274, 4.547, 19.975], [10.61, 0.946, 19.874], [10.432, 4.338, 19.988], [9.364, 6.164, 21.619], [1.392, 6.163, 21.808], [6.965, 4.414, 23.627], [6.376, 7.655, 16.07], [5.157, 3.253, 14.635], [5.528, 4.413, 22.098], [6.963, 0.913, 23.628], [4.11, 2.659, 21.615], [4.156, 0.915, 23.578], [7.958, 0.893, 19.731], [9.361, 2.667, 21.618], [7.83, 6.132, 18.021], [6.644, 9.665, 21.809], [4.823, 8.198, 12.439], [2.695, 4.998, 18.762], [3.494, 2.578, 15.978], [4.981, 3.205, 17.598], [1.031, 1.14, 11.477], [5.253, 5.672, 15.399], [3.696, 2.952, 19.428], [5.017, 0.871, 19.793], [8.232, 2.033, 14.773], [6.977, 4.57, 16.183], [2.151, 7.337, 16.741], [8.86, 6.403, 15.294], [7.954, 9.756, 15.107], [3.903, 9.286, 15.576], [10.164, 2.655, 15.549], [1.304, 1.181, 15.813]]}, "run_times": ["melt and quench of 2 cells with the learned potential PET-MAD, 64 runs (160 atoms): 1,997 to 6,272 s each on 4 vCPUs (AMD EPYC, Intel Xeon).", "r²SCAN relaxation in VASP, 124 runs (160 atoms): 859 to 5,820 s each on 16 vCPUs (AMD EPYC, Intel Xeon).", "HSE06 single point in VASP, 4 runs (160 atoms): 1,174 to 1,704 s each on 16 vCPUs (AMD EPYC).", "r²SCAN relaxation in VASP, with no result as it passed its time limit: 24,004 s on 16 vCPUs (AMD EPYC)."]}